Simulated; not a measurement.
{"formula": "SnGe3Te4", "space_group": "Pmn2_1", "property": "band gap", "method": {"name": "HSE06, without phonons or spin–orbit coupling, but for the values that name the coupling", "program": "dft"}, "notes": ["HSE06's band edges were sought on its k-mesh, at points where the ground state's bands lie at or near their edges, and where its own levels pointed to a narrower gap. So a place that symmetry doesn't fix is usually taken from those bands, and is only rough.", "The change that spin–orbit coupling makes to the gap is from HSE06 made self-consistent with it.", "In our tests on 16 gaps under 4 eV, HSE06 with the coupling was 0.2 eV narrower than measured on average, and it can be 1 eV narrower in an ionic crystal.", "Coordinates of k are in the reciprocal axes of the conventional cell."], "values": {"band_gap_eV": 0.74, "gap_type": "direct", "valence_top_at": "near k = (0, 0.5, 0.46)", "conduction_bottom_at": "near k = (0, 0.5, 0.46)", "least_direct_gap_eV": 0.74, "band_gap_with_spin_orbit_eV": 0.63, "least_direct_gap_with_spin_orbit_eV": 0.63}, "structure": {"cell": {"a": 12.126, "b": 6.128, "c": 6.145}, "sites": [["Sn", "2a", 0, 0.2387, 0], ["Ge", "2a", 0, 0.7777, 0.4872], ["Ge", "4b", 0.2495, 0.2838, 0.4846], ["Te", "2a", 0, 0.2435, 0.5167], ["Te", "2a", 0, 0.7458, 0.033], ["Te", "4b", 0.2435, 0.7411, 0.5326]], "relaxed_in": "r²SCAN+rVV10", "starting_structure": "a calculated one from the Alexandria database"}, "ground_state": {"method": "r²SCAN+rVV10", "program": "dft", "energy_above_hull_meV_per_atom": 41, "band_gap_eV": 0.56, "band_gap_with_spin_orbit_eV": 0.49, "magnetic_order": "none"}, "notes_on_the_results": {"on_the_method": {"known_error": "In our tests on 27 semiconductors to which it gave under 1 eV, HSE06 missed the measured gap by 0.2 eV on average."}}, "run_times": {"this_property": ["HSE06 single point with band energies (16 atoms, 54 k-points, bands at 11 k-points): 99 s on 32 vCPUs (AMD EPYC).", "HSE06 single point with band energies (16 atoms, 8 k-points, bands at 2 k-points): 39 s on 16 vCPUs (AMD EPYC).", "HSE06+SOC single point with band energies (16 atoms, 8 k-points, bands at 2 k-points): 4.6 min on 32 vCPUs (AMD EPYC).", "Together these used 3.5 vCPU-hours."]}}